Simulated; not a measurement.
{"series": "Guests as interstitials at the metastable form of the coincidence interface of Al-terminated θ-CuAl2(001) with Ta-terminated WC-type TaN(0001)", "what_changes": "the guest", "about": "These values are gathered from the members' own records, and the series may have further members that aren't given here. A pair of members is compared in the methods that have both. The methods disagree on it if two put it in opposite orders, each by more than any stated margin, and it's otherwise too close to tell if one is within that margin. Signs are counted likewise. A percentage is null where the mean size is within the margin. Agreement between methods doesn't show that they're right.", "quantities": [{"quantity": "segregation energy, in eV: the guest's lowest form at the interface less its lowest in the bulk, so negative where it's bound", "methods_and_checks": ["r²SCAN relaxations, from a learned potential's search, with the other methods as single points on those structures, scaled to their own lattices. They're at 0 K, with one guest in a small periodic cell. A guest is kept to its named sort of site, in the bulk too, though it may prefer another. In our tests on 6 cases at interfaces, twice the area moved the lowest segregation energy by 0.04 eV on average (8% of the mean size, and at most 0.11 eV), and the change in the work of separation by 0.07 eV on average (8% of the mean size, and at most 0.18 eV). Harder searches on other potentials found a form over 0.05 eV lower, in the bulk or at the interface, in none of 20 random cases, and on the faces in 4 of 20. None of those tests had a compound wire or SiO2. An added guest in a conducting compound has many forms. Too few measurements could be compared to pass or fail our segregation energies at interfaces. Against the only one, a loosely measured enthalpy at Al's interface with Al₂O₃, r²SCAN bound the guest too weakly, by 57% of the measured size."], "members": [{"member": "H as an interstitial", "note": "The clean interface is only metastable. ", "r²SCAN": -0.42, "PBEsol": -0.54, "RPBE": -0.37}, {"member": "B as an interstitial", "note": "The clean interface is only metastable. ", "r²SCAN": -1.38, "PBEsol": -1.31, "RPBE": -1.1}, {"member": "C as an interstitial", "note": "The clean interface is only metastable. A form that counts at the interface moves three or more of the host's atoms by over 0.6 Å in this narrow cell, so its energy may depend on the coverage. ", "r²SCAN": -0.48, "PBEsol": -0.38, "RPBE": -0.38}, {"member": "N as an interstitial", "note": "The clean interface is only metastable. In a form that counts at the interface, the pushed Cu atom lies 4.5 Å from the guest. So they're nearly two separate defects, which may gain more by parting further than was allowed. A form that counts at the interface moves three or more of the host's atoms by over 0.6 Å in this narrow cell, so its energy may depend on the coverage. ", "r²SCAN": -0.57, "PBEsol": -0.55, "RPBE": -0.62}, {"member": "O as an interstitial", "note": "The clean interface is only metastable. A form that counts at the interface moves three or more of the host's atoms by over 0.6 Å in this narrow cell, so its energy may depend on the coverage. ", "r²SCAN": -0.58, "PBEsol": -0.43, "RPBE": -0.6}, {"member": "F as an interstitial", "note": "The clean interface is only metastable. ", "r²SCAN": -0.84, "PBEsol": -0.77, "RPBE": -0.74}], "agreement": {"margin": 0.05, "all methods": {"on_each_member's_sign": {"agree": 6, "disagree": 0}, "on_each_pair's_order": {"agree": 10, "disagree": 2, "too_close_to_tell": 3}}, "PBEsol against r²SCAN": {"on_each_member's_sign": {"agree": 6, "disagree": 0}, "on_each_pair's_order": {"agree": 10, "disagree": 2, "too_close_to_tell": 3}, "mean_difference": 0.0483, "mean_absolute_difference_as_percent_of_the_mean_size": 12.4, "mean_absolute_difference_in_changes_between_members_as_percent_of_their_mean_size": 27.0}, "RPBE against r²SCAN": {"on_each_member's_sign": {"agree": 6, "disagree": 0}, "on_each_pair's_order": {"agree": 13, "disagree": 0, "too_close_to_tell": 2}, "mean_difference": 0.0767, "mean_absolute_difference_as_percent_of_the_mean_size": 14.1, "mean_absolute_difference_in_changes_between_members_as_percent_of_their_mean_size": 35.0}}}, {"quantity": "change in the ideal work of separation, in eV for each guest, when the interface is parted into two free faces, with the guest on the face of the wire", "methods_and_checks": ["r²SCAN relaxations, from a learned potential's search, with the other methods as single points on those structures, scaled to their own lattices. They're at 0 K, with one guest in a small periodic cell. A guest is kept to its named sort of site, in the bulk too, though it may prefer another. In our tests on 6 cases at interfaces, twice the area moved the lowest segregation energy by 0.04 eV on average (8% of the mean size, and at most 0.11 eV), and the change in the work of separation by 0.07 eV on average (8% of the mean size, and at most 0.18 eV). Harder searches on other potentials found a form over 0.05 eV lower, in the bulk or at the interface, in none of 20 random cases, and on the faces in 4 of 20. None of those tests had a compound wire or SiO2. An added guest in a conducting compound has many forms. This sort missed its lab check, of the sign of a guest's effect on adhesion. With the guest in the lowest form that counted on either face, r²SCAN (in some cases r²SCAN+rVV10) had the right sign in 12 of 13 cases where it lowers a measured adhesion, and in 6 of 11 where it raises one (3 of 11 before we found values on oxides' faces unsound, and stopped counting them). With the guest kept on the wire's face those were 9 of 13 and 9 of 11. Most of the measurements are loose, and a bare face can be far more reactive than a real one."], "members": [{"member": "H as an interstitial", "note": "The clean interface is only metastable. Relaxed again without the guest, the host of the form on the CuAl2 ends in another form, 0.53 eV below the clean parted cell in r²SCAN. The guest's energies there count from that host. If it takes that form only once the guest has gone, they're too high by as much. In r²SCAN, on the faces, the cell without the guest is magnetic, which may be an artefact. The clean CuAl2 parts more easily within itself, so this isn't where the joint would break, and its own atoms may also gain by staying on the other face. So its faces are metastable, and the value of a guest that disturbs them is unsure by up to about 0.5 eV.", "r²SCAN": -0.48, "PBEsol": -0.25, "RPBE": -0.47}, {"member": "B as an interstitial", "note": "The clean interface is only metastable. Relaxed again without the guest, the host of the form on the CuAl2 ends in another form, 0.21 eV below the clean parted cell in r²SCAN. The guest's energies there count from that host. If it takes that form only once the guest has gone, they're too high by as much. In r²SCAN, on the faces, the cell without the guest is magnetic, which may be an artefact. The clean CuAl2 parts more easily within itself, so this isn't where the joint would break, and its own atoms may also gain by staying on the other face. So its faces are metastable, and the value of a guest that disturbs them is unsure by up to about 0.5 eV.", "r²SCAN": 0.62, "PBEsol": 0.52, "RPBE": 0.52}, {"member": "C as an interstitial", "note": "The clean interface is only metastable. A form that counts at the interface moves three or more of the host's atoms by over 0.6 Å in this narrow cell, so its energy may depend on the coverage. A form that counts on the faces moves three or more of the host's atoms by over 0.6 Å in this narrow cell, so its energy may depend on the coverage. In r²SCAN, on the faces, the cell without the guest is magnetic, which may be an artefact. The clean CuAl2 parts more easily within itself, so this isn't where the joint would break, and its own atoms may also gain by staying on the other face. So its faces are metastable, and the value of a guest that disturbs them is unsure by up to about 0.5 eV.", "r²SCAN": -0.25, "PBEsol": -0.43, "RPBE": -0.25}, {"member": "N as an interstitial", "note": "The clean interface is only metastable. In a form that counts at the interface, the pushed Cu atom lies 4.5 Å from the guest. So they're nearly two separate defects, which may gain more by parting further than was allowed. A form that counts at the interface moves three or more of the host's atoms by over 0.6 Å in this narrow cell, so its energy may depend on the coverage. A form that counts on the faces moves three or more of the host's atoms by over 0.6 Å in this narrow cell, so its energy may depend on the coverage. In r²SCAN, on the faces, the cell without the guest is magnetic, which may be an artefact. The clean CuAl2 parts more easily within itself, so this isn't where the joint would break, and its own atoms may also gain by staying on the other face. So its faces are metastable, and the value of a guest that disturbs them is unsure by up to about 0.5 eV.", "r²SCAN": 0.42, "PBEsol": 0.38, "RPBE": 0.46}, {"member": "O as an interstitial", "note": "The clean interface is only metastable. A form that counts at the interface moves three or more of the host's atoms by over 0.6 Å in this narrow cell, so its energy may depend on the coverage. A form that counts on the faces moves three or more of the host's atoms by over 0.6 Å in this narrow cell, so its energy may depend on the coverage. In r²SCAN, on the faces, the cell without the guest is magnetic, which may be an artefact. The clean CuAl2 parts more easily within itself, so this isn't where the joint would break, and its own atoms may also gain by staying on the other face. So its faces are metastable, and the value of a guest that disturbs them is unsure by up to about 0.5 eV.", "r²SCAN": -0.24, "PBEsol": -0.43, "RPBE": -0.22}, {"member": "F as an interstitial", "note": "The clean interface is only metastable. Relaxed again without the guest, the host of the form on the CuAl2 ends in another form, 0.53 eV below the clean parted cell in r²SCAN. The guest's energies there count from that host. If it takes that form only once the guest has gone, they're too high by as much. In r²SCAN, on the faces, the cell without the guest is magnetic, which may be an artefact. The clean CuAl2 parts more easily within itself, so this isn't where the joint would break, and its own atoms may also gain by staying on the other face. So its faces are metastable, and the value of a guest that disturbs them is unsure by up to about 0.5 eV.", "r²SCAN": -0.9, "PBEsol": -1.0, "RPBE": -1.14}], "agreement": {"margin": 0.05, "all methods": {"on_each_member's_sign": {"agree": 6, "disagree": 0}, "on_each_pair's_order": {"agree": 12, "disagree": 2, "too_close_to_tell": 1}}, "PBEsol against r²SCAN": {"on_each_member's_sign": {"agree": 6, "disagree": 0}, "on_each_pair's_order": {"agree": 12, "disagree": 2, "too_close_to_tell": 1}, "mean_difference": -0.0633, "mean_absolute_difference_as_percent_of_the_mean_size": 28.9, "mean_absolute_difference_in_changes_between_members_as_percent_of_their_mean_size": 24.4}, "RPBE against r²SCAN": {"on_each_member's_sign": {"agree": 6, "disagree": 0}, "on_each_pair's_order": {"agree": 14, "disagree": 0, "too_close_to_tell": 1}, "mean_difference": -0.045, "mean_absolute_difference_as_percent_of_the_mean_size": 14.1, "mean_absolute_difference_in_changes_between_members_as_percent_of_their_mean_size": 17.2}}}, {"quantity": "change in the ideal work of separation, in eV for each guest, when the interface is parted into two free faces, with the guest on the face of the other material", "methods_and_checks": ["r²SCAN relaxations, from a learned potential's search, with the other methods as single points on those structures, scaled to their own lattices. They're at 0 K, with one guest in a small periodic cell. A guest is kept to its named sort of site, in the bulk too, though it may prefer another. In our tests on 6 cases at interfaces, twice the area moved the lowest segregation energy by 0.04 eV on average (8% of the mean size, and at most 0.11 eV), and the change in the work of separation by 0.07 eV on average (8% of the mean size, and at most 0.18 eV). Harder searches on other potentials found a form over 0.05 eV lower, in the bulk or at the interface, in none of 20 random cases, and on the faces in 4 of 20. None of those tests had a compound wire or SiO2. An added guest in a conducting compound has many forms. This sort missed its lab check, of the sign of a guest's effect on adhesion. With the guest in the lowest form that counted on either face, r²SCAN (in some cases r²SCAN+rVV10) had the right sign in 12 of 13 cases where it lowers a measured adhesion, and in 6 of 11 where it raises one (3 of 11 before we found values on oxides' faces unsound, and stopped counting them). With the guest kept on the wire's face those were 9 of 13 and 9 of 11. Most of the measurements are loose, and a bare face can be far more reactive than a real one."], "members": [{"member": "H as an interstitial", "note": "The clean interface is only metastable. Relaxed again without the guest, the host of the form on the CuAl2 ends in another form, 0.53 eV below the clean parted cell in r²SCAN. The guest's energies there count from that host. If it takes that form only once the guest has gone, they're too high by as much. In r²SCAN, on the faces, the cell without the guest is magnetic, which may be an artefact. The clean CuAl2 parts more easily within itself, so this isn't where the joint would break, and its own atoms may also gain by staying on the other face. So its faces are metastable, and the value of a guest that disturbs them is unsure by up to about 0.5 eV.", "r²SCAN": -1.39, "PBEsol": -1.23, "RPBE": -1.29}, {"member": "B as an interstitial", "note": "The clean interface is only metastable. Relaxed again without the guest, the host of the form on the CuAl2 ends in another form, 0.21 eV below the clean parted cell in r²SCAN. The guest's energies there count from that host. If it takes that form only once the guest has gone, they're too high by as much. In r²SCAN, on the faces, the cell without the guest is magnetic, which may be an artefact. The clean CuAl2 parts more easily within itself, so this isn't where the joint would break, and its own atoms may also gain by staying on the other face. So its faces are metastable, and the value of a guest that disturbs them is unsure by up to about 0.5 eV.", "r²SCAN": 0.42, "PBEsol": 0.66, "RPBE": 0.19}, {"member": "C as an interstitial", "note": "The clean interface is only metastable. A form that counts at the interface moves three or more of the host's atoms by over 0.6 Å in this narrow cell, so its energy may depend on the coverage. A form that counts on the faces moves three or more of the host's atoms by over 0.6 Å in this narrow cell, so its energy may depend on the coverage. In r²SCAN, on the faces, the cell without the guest is magnetic, which may be an artefact. The clean CuAl2 parts more easily within itself, so this isn't where the joint would break, and its own atoms may also gain by staying on the other face. So its faces are metastable, and the value of a guest that disturbs them is unsure by up to about 0.5 eV.", "r²SCAN": -0.91, "PBEsol": -0.96, "RPBE": -1.07}, {"member": "N as an interstitial", "note": "The clean interface is only metastable. In a form that counts at the interface, the pushed Cu atom lies 4.5 Å from the guest. So they're nearly two separate defects, which may gain more by parting further than was allowed. A form that counts at the interface moves three or more of the host's atoms by over 0.6 Å in this narrow cell, so its energy may depend on the coverage. A form that counts on the faces moves three or more of the host's atoms by over 0.6 Å in this narrow cell, so its energy may depend on the coverage. In r²SCAN, on the faces, the cell without the guest is magnetic, which may be an artefact. The clean CuAl2 parts more easily within itself, so this isn't where the joint would break, and its own atoms may also gain by staying on the other face. So its faces are metastable, and the value of a guest that disturbs them is unsure by up to about 0.5 eV.", "r²SCAN": -0.77, "PBEsol": -0.85, "RPBE": -0.88}, {"member": "O as an interstitial", "note": "The clean interface is only metastable. A form that counts at the interface moves three or more of the host's atoms by over 0.6 Å in this narrow cell, so its energy may depend on the coverage. A form that counts on the faces moves three or more of the host's atoms by over 0.6 Å in this narrow cell, so its energy may depend on the coverage. In r²SCAN, on the faces, the cell without the guest is magnetic, which may be an artefact. The clean CuAl2 parts more easily within itself, so this isn't where the joint would break, and its own atoms may also gain by staying on the other face. So its faces are metastable, and the value of a guest that disturbs them is unsure by up to about 0.5 eV.", "r²SCAN": -1.02, "PBEsol": -1.27, "RPBE": -1.14}, {"member": "F as an interstitial", "note": "The clean interface is only metastable. Relaxed again without the guest, the host of the form on the CuAl2 ends in another form, 0.53 eV below the clean parted cell in r²SCAN. The guest's energies there count from that host. If it takes that form only once the guest has gone, they're too high by as much. In r²SCAN, on the faces, the cell without the guest is magnetic, which may be an artefact. The clean CuAl2 parts more easily within itself, so this isn't where the joint would break, and its own atoms may also gain by staying on the other face. So its faces are metastable, and the value of a guest that disturbs them is unsure by up to about 0.5 eV.", "r²SCAN": -1.09, "PBEsol": -1.12, "RPBE": -1.07}], "agreement": {"margin": 0.05, "all methods": {"on_each_member's_sign": {"agree": 6, "disagree": 0}, "on_each_pair's_order": {"agree": 12, "disagree": 1, "too_close_to_tell": 2}}, "PBEsol against r²SCAN": {"on_each_member's_sign": {"agree": 6, "disagree": 0}, "on_each_pair's_order": {"agree": 13, "disagree": 1, "too_close_to_tell": 1}, "mean_difference": -0.00167, "mean_absolute_difference_as_percent_of_the_mean_size": 14.5, "mean_absolute_difference_in_changes_between_members_as_percent_of_their_mean_size": 31.5}, "RPBE against r²SCAN": {"on_each_member's_sign": {"agree": 6, "disagree": 0}, "on_each_pair's_order": {"agree": 13, "disagree": 1, "too_close_to_tell": 1}, "mean_difference": -0.0833, "mean_absolute_difference_as_percent_of_the_mean_size": 13.2, "mean_absolute_difference_in_changes_between_members_as_percent_of_their_mean_size": 21.7}}}]}